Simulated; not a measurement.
{"formula": "Zn2GeO4", "space_group": "R-3", "property": "large polarons", "method": {"name": "r²SCAN, by Fröhlich's model and Feynman's solution of it, from the band masses, the Born charges and the vibrations at Γ", "program": "dft", "known_error": "In our tests on six simple semiconductors and halides, the electrons' coupling lay within 20% of the value that follows from measurements in five (listed by Devreese, arXiv:cond-mat/0004497) and was half of it in CuCl (whose measured phonon we took from memory), and holes, edges of d or f bands and compounds of Pb, Bi or Po weren't tested."}, "notes": ["Masses are in electron masses, at the polar phonons' energy from each band edge, and α is the Fröhlich coupling. The model leaves out short-range forces, which can trap a carrier whatever its α.", "The remaining notes are on the crystal's structure and ground state.", "A real form can lie above another if it is made at high pressure or temperature. DFT can also misrank two forms, as r²SCAN puts rutile above anatase, and hcp Co above bcc.", "The gap in r²SCAN is typically 20 to 30% too narrow, by our tests."], "caution": "The crystal's structure or ground state is in some doubt; see the notes after the results.", "values": {"electron_frohlich_coupling": 1.59, "electron_polaron_binding_meV": 90, "electron_polaron_mass_m_e": 0.42, "hole_frohlich_coupling": 6.72, "hole_polaron_binding_meV": null, "hole_polaron_mass_m_e": null, "mean_longitudinal_polar_phonon_meV": 56}, "structure": {"cell": {"a": 14.25, "c": 9.515}, "sites": [["Zn", "18f", 0.0215, 0.2118, 0.0843], ["Zn", "18f", 0.0244, 0.2153, 0.4172], ["Ge", "18f", 0.0197, 0.2143, 0.7499], ["O", "18f", 0.0026, 0.3279, 0.7484], ["O", "18f", 0.0844, 0.2089, 0.9037], ["O", "18f", 0.0878, 0.2107, 0.5976], ["O", "18f", 0.1015, 0.214, 0.2501]], "relaxed_in": "r²SCAN", "starting_structure": "a measured one from the Crystallography Open Database"}, "ground_state": {"method": "r²SCAN", "program": "dft", "energy_above_hull_meV_per_atom": 8, "magnetic_order": "none"}, "notes_on_the_results": {"notes": ["ε∞ is 3.30 and ε₀ is 7.87, and 1/ε∞ − 1/ε₀, as a mean over directions, is 0.176. The longitudinal polar modes that screen most lie between 25 and 101 meV. One mean stands for them only roughly.", "Electrons, at Γ: the conductivity mass is 0.31, and α uses ⟨√m⟩² = 0.30. Summed over the polar modes, α is 1.59, and with a mean phonon of 56 meV the length √(ħ/2mω) is 15.0 Å. The polaron is bound by 90.2 meV, and its mass is 0.42.", "Holes, at Γ: the conductivity mass is 5.4, and α uses ⟨√m⟩² = 5.6, over 2 bands. Summed over the polar modes, α is 6.72, and with a mean phonon of 56 meV the length √(ħ/2mω) is 3.5 Å. The polaron is bound by 434 meV, and its mass is 150. With the band's anisotropy, the coupling adds to the polaron's mass, to first order, as α = 10.48 would in a round band. The bands' mixing, which is left out, would make the polaron heavier. By direction and band, the masses run from about 2.0 to 110 or more, so one mass stands for them only roughly. The polaron's binding and mass count as no value, since so strongly coupled a carrier may well trap itself and hop, which a large polaron's model doesn't describe. Many carriers would lie further from the edge than the band was followed, so the conductivity mass and the polaron's mass are rough.", "Each band within 0.12 eV of an edge is calculated out to 0.4 Å⁻¹ from it, and interpolated smoothly between the calculated directions. The conductivity mass is from the carriers' mean squared speed in those bands, by Boltzmann's weights. Their kT is set to two fifths of the phonons' energy, so that a parabolic band's current would be carried at that energy.", "For the coupling and the range of masses, a band is taken as a parabola in each direction, which understates α and the polaron's mass where it flattens further out. Where it doesn't reach the phonons' energy, the parabola is fitted where it comes nearest to that, and is rough. In the coupling, a split-off band counts by its Boltzmann factor at 300 K, or is left out if it's over 0.04 eV away and flat in some direction. A polaron's mass is the conductivity mass times the factor that Feynman's whole solution gives for the ellipsoid that best fits its band.", "The remaining notes are on the crystal's structure and ground state.", "The crystal lies 8 meV per atom above another structure of this formula, one from Alexandria in space group P4_122."]}, "run_times": {"this_property": ["r²SCAN DFPT Γ-point phonons, permittivity and Born charges with their ground state (42 atoms, 3×3×3 k-mesh, 4×4×4 k-mesh for the field's response in a reduced basis): 77 min on 16 vCPUs (AMD EPYC).", "r²SCAN single point with band energies, 2 runs (42 atoms, 3×3×3 k-mesh): 56 s (bands at 77 k-points) and 2.0 min (bands at 169 k-points) on 16 vCPUs.", "Together these used 21 vCPU-hours."]}}